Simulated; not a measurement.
{"formula": "Fe6NiPd5", "space_group": "Immm", "property": "magnetocrystalline anisotropy and orbital moments", "method": {"name": "r²SCAN with spin–orbit coupling, in the projected form, by second variation, summed by tetrahedra, without the spins' canting", "program": "dft", "known_error": "On 20 ferromagnetic metals in our tests, given their measured structures and orders, it had the measured easy direction for 16 and the anisotropy constant within a factor of two for 10, but another order can reverse its sign. r²SCAN has no unique form for spins that can tilt. On 60 random magnets with small cells, in the DFT code but with smearing, older PAW data and coarser k-meshes, the spin–orbit part in its multicollinear form, which we trust less, differed from the projected form's by a median of 21%, and had the other sign for 6."}, "notes": ["The anisotropy field is 2K/M, the magnetic hardness is √(K/μ₀M²), and the bound on the energy product is for a coercivity as large as that field.", "The anisotropy is for 0 K, and includes the dipolar energy. We haven't tested the orbital moments against measurements.", "An element's sites are numbered as they come in the structure.", "The remaining notes are on the crystal's structure and ground state.", "r²SCAN puts the magnetic metals Cr, Fe and Co too low in energy beside many of their compounds, so one that has been made can seem unstable, most of all where that element is among its competing phases.", "r²SCAN can give a metal moments that are too large, or that the real one lacks, and can choose the wrong order."], "structure": {"cell": {"a": 3.771, "b": 7.458, "c": 11.333}, "sites": [["Fe", "4g", 0, 0.2448, 0], ["Fe", "8l", 0, 0.2534, 0.3368], ["Ni", "2b", 0, 0.5, 0.5], ["Pd", "2c", 0.5, 0.5, 0], ["Pd", "4i", 0, 0, 0.1621], ["Pd", "4j", 0.5, 0, 0.3321]], "relaxed_in": "r²SCAN", "starting_structure": "a calculated one from the Alexandria database"}, "values": {"anisotropy_constant_MJ_per_m3": 0.8, "anisotropy_energy_meV_per_magnetic_atom": 0.11, "easy_axis": "b", "direction_is_clear_of_the_k_point_error": true, "anisotropy_field_T": 1.3, "magnetic_hardness_parameter": 0.65, "bound_on_the_energy_product_kJ_per_m3": 469, "spin_magnetisation_T": 1.54, "orbital_moments_μB": {"spins along b": {"Fe1": 0.061, "Fe2": 0.063, "Ni": 0.049, "Pd1": 0.03, "Pd2": 0.03, "Pd3": 0.032}, "spins along c": {"Fe1": 0.054, "Fe2": 0.056, "Ni": 0.052, "Pd1": 0.032, "Pd2": 0.032, "Pd3": 0.033}}}, "ground_state": {"method": "r²SCAN", "program": "dft", "energy_above_hull_meV_per_atom": 21, "magnetic_order": "ferromagnetic"}, "notes_on_the_results": {"notes": ["Spin–orbit coupling is added to the collinear state by second variation. In r²SCAN the spin moments within atomic spheres are Fe1 3.18, Fe2 3.23, Ni 0.87, Pd1 0.36, Pd2 0.36, Pd3 0.36 μB. The magnetic atoms are taken to be those of Fe1, Fe2 and Ni.", "The easiest direction is b. Spins along c cost 0.114 meV per magnetic atom more, and along a, the hardest, 0.114. The barrier between the first two is K = 0.80 MJ/m³, to within about 0.04 from the k-points and how they are summed.", "In meV per magnetic atom, the energy along c less that along b is made of +0.153 from spin–orbit coupling in second variation with smearing, +0.000 from removing the smearing and −0.038 from the dipolar fields between the atoms (without a sample's shape). Half the change in each element's spin–orbit energy is Fe +0.080, Ni −0.006, Pd +0.072. That splits what two elements cause together equally between them, and would add up to the first part if second order were exact.", "Orbital moments are means over a site's atoms, projected on orthogonalised (Löwdin) atomic orbitals, in second variation, and positive where parallel to the atom's spin.", "The dipolar part is summed over the spin density of the run without spin–orbit coupling. It leaves out each atom's field on itself, taking an atom to be all the points that lie nearest to it. With touching spheres as the atoms, it would be −0.037 meV per magnetic atom, in place of −0.038.", "In its projected form, r²SCAN sees the spin density only along the direction that is being tested, so a tilt of the spins away from that direction has no exchange field. Symmetry lets the spins cant when they lie along some of these directions. The projected form leaves out the energy of that canting, which can exceed the whole anisotropy, and reverse its sign.", "The finest k-mesh has 3,000 points. The directions' energies are summed on it by tetrahedra, which have no smearing but converge more slowly with the k-mesh. The density, the spin and orbital moments and the elements' shares have a Gaussian smearing of 0.1 eV. The PAW data and the cutoff, of 561 eV, are the defaults of the DFT code."]}, "run_times": {"this_property": ["r²SCAN single point (12 atoms, 375 k-points, spin-polarised): 52 s on 8 vCPUs (Intel Xeon).", "NumPy and SciPy, dipolar sum over the spin density: 8 s on 8 vCPUs (Intel Xeon).", "r²SCAN single point with force-theorem magnetic anisotropy, continued from the converged state (12 atoms, 375 k-points, 3,000-point k-mesh for the non-self-consistent bands, spin-polarised): 10 min on 8 vCPUs (Intel Xeon).", "Together these used 88 vCPU-minutes."]}}